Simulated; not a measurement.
{"formula": "Sr2GeO4", "space_group": "Ama2", "property": "phonon spectrum", "method": {"name": "harmonic phonons by finite displacements in r²SCAN", "program": "The DFT code for the forces and phonopy 4.13 for the dynamical matrices, with our own scripts for the force constants, their interpolation and the sums", "known_error": "In our tests of r²SCAN on insulators without moments, the highest optical frequency at Γ, without any longitudinal shift, was typically 1.3% from the measured one (91 crystals) and the entropy at 298 K 1.2% (62), with nine in ten within about 6 and 4%, but one soft polar mode was 30% too low. Those tests had phonopy's usual interpolation, and not this one, which hasn't been tested against measurement. It's least sure for the softest sound waves, which it can make too stiff or too soft, and so for the displacements, above all in layers, chains or molecules."}, "notes": ["The force constants are from frozen waves at 6 distinct wavevectors, on a superlattice that is at least 11 Å across.", "The LO–TO splitting is from Born charges and ε∞ found by perturbation theory with r²SCAN.", "The optical frequencies at Γ are without the shift of the longitudinal modes.", "The sums over the modes are given whether or not the crystal survives to each temperature, and leave out anharmonicity and thermal expansion.", "An instability between the calculated wavevectors could be missed, as could a weak one to a uniform strain.", "The Debye temperature is that of a Debye spectrum with the same mean frequency, and can lie far from the usual one, which rests on the sound waves.", "Wavevectors q are in the reciprocal axes of the conventional cell. After ≡ comes the shortest equivalent one.", "The remaining notes are on the crystal's structure and ground state.", "The gap in r²SCAN is typically 20 to 30% too narrow, by our tests."], "structure": {"cell": {"a": 7.916, "b": 9.329, "c": 5.881}, "sites": [["Sr", "4a", 0, 0, 0], ["Sr", "4b", 0.25, 0.1704, 0.4978], ["Ge", "4b", 0.25, 0.3047, 0.0073], ["O", "4b", 0.25, 0.1306, 0.8932], ["O", "4b", 0.25, 0.4311, 0.7821], ["O", "8c", 0.0717, 0.3143, 0.1867]], "relaxed_in": "r²SCAN", "starting_structure": "a calculated one from the Open Quantum Materials Database"}, "values": {"has_imaginary_modes": false, "highest_frequency_cm-1": 768, "optical_frequencies_at_gamma_cm-1": [72, 82, 101, 107, 107, 108, 111, 129, 131, 138, 148, 160, 172, 181, 182, 186, 214, 236, 244, 260, 269, 314, 331, 335, 337, 356, 373, 417, 425, 428, 464, 677, 681, 703, 706, 708, 728, 737, 748], "highest_longitudinal_frequency_at_gamma_cm-1": 768, "frequencies_at_zone_boundary_cm-1": {"q = (0, 0, 1) ≡ (0, 1, 0)": [28, 58, 63, 72, 79, 90, 90, 101, 110, 123, 124, 125, 136, 148, 158, 164, 169, 176, 203, 212, 235, 244, 274, 294, 323, 336, 353, 366, 380, 395, 431, 432, 442, 450, 692, 700, 710, 710, 710, 741, 743, 748], "q = (0, 1/2, 1/2)": [29, 61, 69, 77, 80, 91, 101, 104, 110, 117, 125, 128, 142, 156, 165, 165, 170, 183, 188, 220, 230, 244, 248, 267, 318, 321, 345, 345, 361, 387, 426, 452, 455, 480, 681, 698, 706, 709, 717, 740, 745, 755], "q = (1/2, 0, 1) ≡ (1/2, 1, 0)": [41, 41, 79, 79, 95, 95, 99, 99, 112, 112, 135, 135, 138, 138, 149, 149, 178, 178, 204, 204, 250, 250, 281, 281, 323, 323, 358, 358, 393, 393, 422, 422, 456, 456, 697, 697, 706, 706, 731, 731, 744, 744], "q = (1/2, 1/2, 1/2)": [50, 56, 74, 79, 83, 91, 100, 100, 111, 114, 130, 137, 148, 154, 165, 165, 178, 184, 197, 206, 227, 242, 246, 270, 318, 324, 344, 347, 362, 383, 430, 441, 460, 478, 680, 694, 705, 713, 724, 742, 746, 748], "q = (1/2, 0, 0)": [60, 60, 66, 66, 75, 75, 111, 111, 123, 123, 140, 140, 149, 149, 161, 161, 177, 177, 198, 198, 244, 244, 264, 264, 328, 328, 340, 340, 362, 362, 426, 426, 481, 481, 679, 679, 706, 706, 734, 734, 754, 754]}, "dispersion_cm-1": {"(ζ, 0, 0)": {"ζ = 0": [0, 0, 0, 72, 101, 107, 107, 107, 111, 114, 129, 131, 148, 152, 160, 181, 182, 184, 186, 214, 241, 244, 260, 269, 327, 331, 335, 337, 356, 373, 425, 428, 464, 495, 677, 681, 706, 708, 728, 737, 748, 759], "ζ = 1/4*": [31, 33, 50, 73, 90, 92, 106, 112, 116, 121, 132, 136, 146, 154, 160, 173, 174, 189, 192, 204, 243, 245, 261, 268, 326, 332, 336, 338, 357, 370, 425, 427, 469, 491, 678, 680, 706, 707, 730, 736, 750, 757], "ζ = 1/2": [60, 60, 66, 66, 75, 75, 111, 111, 123, 123, 140, 140, 149, 149, 161, 161, 177, 177, 198, 198, 244, 244, 264, 264, 328, 328, 340, 340, 362, 362, 426, 426, 481, 481, 679, 679, 706, 706, 734, 734, 754, 754]}, "(0, ζ, 0)": {"ζ = 0": [0, 0, 0, 72, 82, 101, 107, 108, 108, 111, 129, 138, 146, 160, 172, 180, 182, 185, 186, 233, 236, 244, 260, 276, 314, 331, 335, 356, 368, 382, 417, 428, 448, 464, 677, 703, 703, 706, 728, 737, 745, 754], "ζ = 1/2*": [51, 51, 54, 69, 73, 91, 92, 107, 114, 115, 116, 129, 140, 147, 162, 166, 182, 195, 203, 216, 225, 254, 265, 284, 317, 334, 344, 360, 380, 384, 422, 430, 449, 456, 684, 703, 704, 708, 721, 740, 744, 751], "ζ = 1": [28, 58, 63, 72, 79, 90, 90, 101, 110, 123, 124, 125, 136, 148, 158, 164, 169, 176, 203, 212, 235, 244, 274, 294, 323, 336, 353, 366, 380, 395, 431, 432, 442, 450, 692, 700, 710, 710, 710, 741, 743, 748]}, "(0, 0, ζ)": {"ζ = 0": [0, 0, 0, 72, 82, 101, 107, 108, 108, 111, 129, 131, 138, 148, 167, 172, 181, 186, 214, 223, 236, 244, 267, 269, 314, 334, 335, 337, 370, 373, 417, 425, 464, 499, 677, 681, 703, 708, 728, 736, 748, 768], "ζ = 1/2*": [46, 49, 57, 69, 82, 89, 103, 106, 106, 124, 131, 136, 136, 145, 168, 171, 176, 188, 188, 216, 224, 240, 257, 260, 318, 325, 344, 345, 367, 380, 425, 451, 452, 486, 688, 689, 706, 712, 717, 741, 744, 755], "ζ = 1": [28, 58, 63, 72, 79, 90, 90, 101, 110, 123, 124, 125, 136, 148, 158, 164, 169, 176, 203, 212, 235, 244, 274, 294, 323, 336, 353, 366, 380, 395, 431, 432, 442, 450, 692, 700, 710, 710, 710, 741, 743, 748]}}, "density_of_states": {"bin_width_cm-1": 40, "percent_of_modes": [1, 8, 14, 11, 11, 5, 7, 2, 7, 5, 4, 5, 1, 0, 0, 0, 0, 10, 9, 0]}, "mean_frequency_cm-1": 313, "mean_frequency_by_element_cm-1": {"Sr": 131, "Ge": 295, "O": 408}, "debye_temperature_of_the_mean_frequency_K": 600, "widest_gap_cm-1": 178, "branch_groups": [{"branches": 24, "range_cm-1": [0, 294], "kinetic_energy_percent": {"Sr": 49, "O": 36, "Ge": 15}}, {"branches": 6, "range_cm-1": [314, 395], "kinetic_energy_percent": {"O": 82, "Ge": 15}}, {"branches": 4, "range_cm-1": [417, 499], "kinetic_energy_percent": {"O": 91}}, {"branches": 8, "range_cm-1": [677, 768], "kinetic_energy_percent": {"O": 86, "Ge": 14}}], "zero_point_energy_meV_per_atom": 58.2, "vibrational_free_energy_meV_per_atom": {"50 K": 58, "100 K": 55, "200 K": 41, "298 K": 20, "600 K": -85, "1000 K": -279}, "vibrational_entropy_J_per_K_mol_atoms": {"50 K": 2.7, "100 K": 8.1, "200 K": 17.7, "298 K": 25.0, "600 K": 40.3, "1000 K": 52.5}, "isochoric_heat_capacity_J_per_K_mol_atoms": {"50 K": 5.1, "100 K": 10.7, "200 K": 16.8, "298 K": 19.9, "600 K": 23.3, "1000 K": 24.3}, "isochoric_specific_heat_at_298_K_J_per_g_K": 0.448, "mean_on_site_force_constant_N_per_m": {"Sr": 117, "Ge": 589, "O": 204}, "rms_displacement_along_one_axis_at_298_K_Å": {"Sr": 0.109, "Ge": 0.08, "O": 0.113}, "rms_displacement_along_one_axis_at_0_K_Å": {"Sr": 0.044, "Ge": 0.038, "O": 0.063}, "rms_displacement_by_axis_at_298_K_Å": {"Sr": {"a": 0.118, "b": 0.115, "c": 0.092}, "Ge": {"a": 0.083, "b": 0.084, "c": 0.072}, "O": {"a": 0.108, "b": 0.127, "c": 0.103}}}, "ground_state": {"method": "r²SCAN", "program": "dft", "energy_above_hull_meV_per_atom": 58, "magnetic_order": "none"}, "notes_on_the_results": {"notes": ["For the interpolation, each force constant, apart from the dipoles' part, which is summed by Ewald's method, is shared among its pair's periodic images, with weights that fall as the seventh power of their distance, and the shares are then adjusted to meet Born and Huang's conditions of rotational invariance and zero stress. That leaves the modes at the superlattice's own wavevectors as they were calculated.", "The zone's boundary is listed only where a wave doubles the cell. The softest mode there has 88% of its kinetic energy on Sr and 12% on O. Sr moves furthest.", "The dispersion's lines are in the reciprocal axes of the conventional cell, and run from Γ up to the wave that doubles the primitive cell. A point with * is interpolated, which is least sure for the lowest branches, and can make a real mode imaginary, or an imaginary one real. At ζ = 0 the longitudinal modes have their shift for that direction.", "The remaining notes are on the crystal's structure and ground state.", "The crystal lies 58 meV per atom above another structure of this formula, one from the Materials Project in space group Pna2_1."]}, "run_times": {"this_property": ["r²SCAN single point, 27 runs (14 atoms, 4×4×4 k-mesh): 18 to 21 s each on 4 vCPUs (AMD EPYC), summing to 8.7 min.", "r²SCAN single point, 81 runs (28 atoms, 32 k-points): 8 to 21 s each on 16 vCPUs (AMD EPYC), summing to 18 min.", "r²SCAN DFPT permittivity and Born charges with their ground state (14 atoms, 48 k-points, further k-points of its own for the field's response): 16 s on 16 vCPUs (AMD EPYC).", "phonopy, phonon spectrum and thermal properties from given force constants (14 atoms): 3 s on 4 vCPUs (AMD EPYC).", "phonopy, phonon spectrum and thermal properties from given force constants (14 atoms): 18 s on 1 vCPU (Intel Xeon).", "phonopy, phonon density of states from given force constants (14 atoms): 5 s on 1 vCPU (Intel Xeon).", "phonopy, phonon dispersion from given force constants (14 atoms): 1 s on 1 vCPU (Intel Xeon).", "Together these used 5.4 vCPU-hours."]}}